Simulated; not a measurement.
{"formula": "RbGdMnSe3", "space_group": "Cmcm", "property": "effective masses", "method": {"name": "r²SCAN+rVV10 without spin–orbit coupling or phonons, as the bare bands' conductivity masses, averaged over each edge's carriers at 300 K", "program": "The DFT code and BoltzTraP2 26.3.1"}, "notes": ["A carrier's mass is the harmonic mean over directions.", "The distance to the next band is the least at one k-point, among the states within 0.1 eV of the edge.", "The masses are averaged over magnetic domains.", "Spin–orbit coupling on its heavy atoms can change the masses markedly.", "The moments are held in their order, which a real crystal may have lost at 300 K. Another order, even of nearly the same energy, can halve or double a heavy mass.", "The remaining notes are on the crystal's structure and ground state.", "Without a U, the gap in r²SCAN+rVV10 of a compound with moments on an open d shell can be several times too narrow.", "r²SCAN+rVV10 can choose the wrong magnetic order, or give one to a crystal that really has none."], "caution": "Some of these results are doubtful; see the notes after them.", "values": {"electron_mass_mₑ": 3.7, "electron_masses_by_direction_mₑ": {"along c": 2.4, "along a": 2.8, "along b": 22}, "electron_density_of_states_mass_mₑ": 4.0, "effective_density_of_conduction_states_at_300_K_per_cm3": 2e+20, "distance_to_the_next_conduction_band_of_its_spin_eV": 0.02, "hole_mass_mₑ": 2.9, "hole_masses_by_direction_mₑ": {"along b": 1.7, "along c": 4.2, "along a": 5.3}, "hole_density_of_states_mass_mₑ": 4.9, "effective_density_of_valence_states_at_300_K_per_cm3": 2.7e+20, "distance_to_the_next_valence_band_of_its_spin_eV": 0.0}, "structure": {"cell": {"a": 4.195, "b": 14.967, "c": 11.08}, "sites": [["Rb", "4c", 0, 0.2581, 0.25], ["Gd", "4a", 0, 0, 0], ["Mn", "4c", 0, 0.539, 0.25], ["Se", "4c", 0, 0.9409, 0.25], ["Se", "8f", 0, 0.374, 0.5597]], "relaxed_in": "r²SCAN+rVV10", "starting_structure": "a calculated one from the Open Quantum Materials Database"}, "ground_state": {"method": "r²SCAN+rVV10", "program": "dft", "energy_above_hull_meV_per_atom": 0, "magnetic_order": "antiferromagnetic"}, "notes_on_the_results": {"notes": ["The magnetic cell is twice as large as the crystal's primitive cell. That folds the bands, so the next band can be the same one, brought from another wavevector.", "The remaining notes are on the crystal's structure and ground state.", "In its magnetic order, a distortion shifts atoms by up to 0.01 Å, which is averaged out in the structure that is given."], "on_the_method": {"known_error": "We have no test on magnets or on bands as narrow as its electrons', whose masses depend strongly on the functional, and whose real carriers often hop as small polarons."}}, "run_times": {"this_property": ["r²SCAN+rVV10 single point with band energies, 9 runs (24 atoms, 60 k-points, spin-polarised): from 25 s (bands at 1 k-point) to 8.8 min (bands at 256 k-points) on 16 vCPUs (Intel Xeon), summing to 47 min.", "BoltzTraP2, band interpolation and Boltzmann transport (24 atoms, 26 bands, 645 irreducible k-points): 25 s on 4 vCPUs (Intel Xeon).", "Together these used 13 vCPU-hours."]}}